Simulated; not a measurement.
{"formula": "HgCdTe2", "space_group": "P-4m2", "property": "surface energy and band edges", "of": {"face": "(0 0 1)", "termination": "half a plane of Hg, with Te at 1.63 Å beneath it as cut"}, "method": {"name": "r²SCAN+rVV10 on a slab, with HSE06 for the band edges that are marked so", "program": "dft", "known_error": "In our tests on ten faces, ionisation energies were on average 0.4 eV off in HSE06 and 0.8 in r²SCAN, and up to 1.1 and 1.7 too low (MgO), and seven faces' affinities 0.3 and 0.4 eV off on average, and up to 0.9 and 1.2; the surface energy is untested."}, "notes": ["The cut leaves half of one plane on each side, and a face that ends in a whole plane can have very different values.", "The cut breaks 9.4 Hg–Te (2.83 Å) bonds per nm², for the two new faces together.", "The slab is bare and stoichiometric. A learned potential (PET-OMat) chose its cut and starting positions, from which r²SCAN+rVV10 relaxed it, with its middle held. A reconstruction may have been missed.", "The remaining notes are on the crystal's structure and ground state.", "The ground state's two gaps alone don't show whether spin–orbit coupling has inverted the bands.", "With spin–orbit coupling a gap in r²SCAN+rVV10 is usually too narrow, unless the bands are inverted, so it needn't be nearer the real one than the gap without."], "caution": "Some of these results are doubtful; see the notes after them.", "values": {"surface_energy_J_per_m2": 0.23, "ionisation_energy_eV": 5.12, "electron_affinity_eV": 4.82, "ionisation_energy_hse06_eV": 5.33, "electron_affinity_hse06_eV": 4.61, "gap_at_face_eV": 0.3, "tensile_surface_stress_averaged_over_directions_N_per_m": 0.2, "outer_atoms_move_out_from_slab_middle_A": {"Hg": -1.43}}, "structure": {"cell": {"a": 4.615, "c": 6.511}, "sites": [["Hg", "1a", 0, 0, 0], ["Cd", "1c", 0.5, 0.5, 0.5], ["Te", "2g", 0, 0.5, 0.2511]], "relaxed_in": "r²SCAN+rVV10", "starting_structure": "an ordered model of a disordered alloy, made by putting other elements into a structure from the Materials Project or the Crystallography Open Database and relaxing it with the learned potential PET-OMat", "slab": {"atoms": 24, "thickness_A": 19.5, "surface_cell": {"a": 6.53, "b": 6.53, "gamma": 90.0}}}, "ground_state": {"method": "r²SCAN+rVV10", "program": "dft", "energy_above_hull_meV_per_atom": 5, "magnetic_order": "none"}, "notes_on_the_results": {"notes": ["Relaxing moves Hg atoms by up to 1.4 Å, so the values are of a face that has rearranged, and may no longer end as it was cut.", "The values leave out spin–orbit coupling, which takes the crystal's gap from 0.30 to 0.06 eV, and can move both band edges. If it inverts the bands, the real face may have states that cross the gap.", "The remaining notes are on the crystal's structure and ground state.", "In r²SCAN+rVV10, a gap as narrow as this crystal's is often half the real one, or less."]}, "run_times": {"this_property": ["The learned potential PET-OMat, first guess at the structure, which DFT may not use (4 atoms): 7 s on 4 vCPUs (AMD EPYC).", "The learned potential PET-OMat, screening and relaxations of candidate slabs, 3 runs (at most 128 atoms): from 26 s (1 face) to 2.2 min (12 faces) on 16 vCPUs, summing to 3.1 min.", "r²SCAN+rVV10 relaxation in a fixed cell (16 atoms, 16 k-points, cell with vacuum, 7 steps): 70 s on 4 vCPUs (Intel Xeon 6975P-C).", "r²SCAN+rVV10 relaxation in a fixed cell, 7 runs (cell with vacuum): from 17 s (12 atoms, 20 k-points, 4 steps) to 93 s (40 atoms, 10 k-points, 6 steps) on 16 vCPUs (AMD EPYC), summing to 5.8 min.", "r²SCAN+rVV10 single point, 9 runs: from 12 s (16 atoms, 9 k-points, cell with vacuum) to 58 s (24 atoms, 8 k-points, cell with vacuum) on 4 vCPUs, summing to 3.3 min.", "r²SCAN+rVV10 single point, 8 runs (cell with vacuum): from 16 s (28 atoms, 6 k-points) to 73 s (40 atoms, 21 k-points) on 16 vCPUs, summing to 4.8 min.", "r²SCAN+rVV10 single point with band energies, 4 runs (cell with vacuum): from 24 s (24 atoms, 25 k-points, bands at 10 k-points) to 2.3 min (40 atoms, 21 k-points, bands at 18 k-points) on 16 vCPUs (AMD EPYC), summing to 5.4 min.", "r²SCAN+rVV10 single point with band energies, 2 runs (4 atoms, bands at 1 k-point): 7 s (108 k-points) and 8 s (245 k-points) on 4 vCPUs (AMD EPYC).", "HSE06 single point (4 atoms, 108 k-points): 9 s on 16 vCPUs (Intel Xeon Platinum 8488C).", "HSE06 single point, 4 runs (cell with vacuum): from 3.3 min (12 atoms, 12 k-points) to 78 min (28 atoms, 6 k-points) on 16 vCPUs, summing to 1.7 h.", "Together these used 33 vCPU-hours.", "These runs were for 4 cuts of its faces together."]}}